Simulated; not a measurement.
{"formula": "CeMoO4Cl", "space_group": "P2_1/c", "property": "relaxed structure and ground state", "method": {"name": "LDA", "program": "dft", "in_general": "The crystal is relaxed with density functional theory in a plane-wave PAW code, using LDA, the local density approximation, with spin. DFT starts from a learned potential's guess (PET-MAD or PET-OMat) where that lies near the starting structure, and from the starting structure too where the guess goes far. A few collinear magnetic orders are tried wherever a moment survives, and the relaxation keeps the starting symmetry unless such an order lowers it. All this is at 0 K, for perfectly ordered crystals, without zero-point energy, spin–orbit coupling, a Hubbard U or long-range dispersion forces.", "caveats": ["The ground state's runs didn't search the filling of the open d or f shell, so a state of lower energy, perhaps with a gap, may have been missed.", "Its PAW files were made for PBE, and in tests two programs' LDA formation energies typically differed by 0.01 eV per atom, and by 0.02 in oxides."]}, "notes": ["Ce's 4f electrons are in the valence. Functionals often place such levels poorly, and we haven't tested LDA on them."], "structure": {"cell": {"a": 9.406, "b": 5.753, "c": 7.47, "beta": 90.17}, "sites": [["Ce", "4e", 0.212, 0.1863, 0.1239], ["Mo", "4e", 0.3538, 0.7488, 0.8758], ["O", "4e", 0.2577, 0.0254, 0.4123], ["O", "4e", 0.2628, 0.0257, 0.8361], ["O", "4e", 0.3374, 0.6787, 0.6251], ["O", "4e", 0.4613, 0.2434, 0.6233], ["Cl", "4e", 0.0217, 0.7343, 0.6269]], "relaxed_in": "LDA", "starting_structure": "a measured one from the Crystallography Open Database", "before_relaxation": {"space_group": "Pc", "cell": {"a": 9.551, "b": 5.793, "c": 7.95, "beta": 90.01}, "sites": [["Ce", "2a", 0, 0.0497, 0], ["Ce", "2a", 0.414, 0.4504, 0.2494], ["Mo", "2a", 0.5642, 0.002, 0.0349], ["Mo", "2a", 0.8492, 0.4941, 0.7833], ["O", "2a", 0.4694, 0.2714, 0.5238], ["O", "2a", 0.4751, 0.2634, 0.9682], ["O", "2a", 0.5465, 0.0702, 0.2514], ["O", "2a", 0.6711, 0.4984, 0.2404], ["O", "2a", 0.7446, 0.0269, 0.5009], ["O", "2a", 0.8568, 0.4391, 0.0015], ["O", "2a", 0.9351, 0.2304, 0.2746], ["O", "2a", 0.9403, 0.239, 0.7199], ["Cl", "2a", 0.1822, 0.4896, 0.9986], ["Cl", "2a", 0.2301, 0.0092, 0.2474]]}}, "values": {"volume_Å3_per_atom": 14.44, "density_g_per_cm3": 5.51, "formation_energy_eV_per_atom": -2.741, "band_gap_eV": 0.0, "magnetic_order": "ferromagnetic", "net_spin_moment_μB_per_formula_unit": 0.54, "largest_atomic_spin_moment_μB": 0.43}, "measured": ["The calculation began from the structure of COD 7714750 (Jiao et al., Dalton Transactions, 2023, doi:10.1039/d3dt03640e)."], "notes_on_the_results": {"notes": ["Relaxed CeMoO₄Cl: space group P2_1/c, 28 atoms in the primitive cell, 14.44 Å³ per atom, 5.51 g/cm³", "The crystal began in space group Pc with 28 atoms in the primitive cell, and ended within 0.03 Å of this higher symmetry.", "Neighbours: Ce has 6 O at 2.33 to 2.41 Å and 3 Cl (1 at 2.90, 1 at 2.92 and 1 at 3.01 Å) [1 more Cl at 3.78 Å]. Mo has 5 O at 1.74 to 1.92 Å [MoO₅ trigonal bipyramid]. O1 and O2 have 1 Mo at 1.83 to 1.84 Å and 2 Ce at 2.33 to 2.39 Å. O3 has 2 Mo at 1.91 and 1.92 Å (154° apart) and 1 Ce at 2.41 Å. O4 has 1 Mo at 1.74 Å and 1 Ce at 2.38 Å. Cl has 3 Ce (1 at 2.90, 1 at 2.92 and 1 at 3.01 Å). The shortest Ce–Mo distance is 3.40 Å, Mo–Mo 3.74 Å and Ce–Ce 3.81 Å.", "DFT ends in this structure both from the starting structure and from a learned potential's guess.", "Formation energy: −2.741 eV per atom, from fcc Ce (space group Fm-3m), bcc Mo (space group Im-3m), O₂ molecules and Cl₂ molecules.", "Magnetism: undecided, since the lowest states are too close to rank with confidence. The results here are for one of them, which is ferromagnetic, with a net moment of 0.54 μB per formula unit (μ₀M = 0.062 T). The moments within atomic spheres, whose radii are about 0.4 of each atom's shortest bond and so grow with it, are Ce 0.43, Mo 0.03 μB.", "This is the lowest state found from 13 collinear starts. On the structure relaxed from parallel spins, rougher runs with fewer k-points give the states these energies in meV per Ce, by the share of Ce–Ce pairs that are opposed: none at 3.81 Å and half at 4.89 Å, −1.4; half at 3.81 Å and none at 4.89 Å, 0.0; parallel, 0; half at 3.81 Å and all at 4.89 Å, +1.1; all at 3.81 Å and half at 4.89 Å, +2.2. With each relaxed and with the full k-points, the lowest of them no longer lies lower. The list leaves out further states, from +1.7 up.", "Band gap (LDA): none, so it is a metal. Its Fermi level lies about 0.5 eV above a gap of about 1.4 eV, with 4 electrons between them for every 28 atoms. The density of states at the Fermi level, averaged over about 0.1 eV, is 1.25 per eV per atom. Its spin polarisation is 79%, in favour of the majority spin."]}, "run_times": {"this_calculation": ["The learned potential PET-MAD, first guess at the structure, which DFT may not use (28 atoms): 16 s on 4 vCPUs (AMD EPYC).", "LDA single point, 3 runs (28 atoms): from 9 s (48 k-points, light settings) to 4.3 min (24 k-points, spin-polarised) on 4 vCPUs, summing to 7.2 min.", "LDA single point, 15 runs: from 21 s (28 atoms, 48 k-points, spin-polarised, light settings) to 3.0 min (56 atoms, 24 k-points, spin-polarised, light settings) on 16 vCPUs, summing to 17 min.", "LDA single point (56 atoms, 120 k-points, spin-polarised): 61 min on 32 vCPUs (AMD EPYC).", "LDA relaxation, 6 runs (28 atoms): from 59 s (48 k-points, spin-polarised, 2 steps) to 17 min (90 k-points, spin-polarised, 13 steps) on 16 vCPUs, summing to 47 min.", "LDA relaxation (56 atoms, 48 k-points, spin-polarised, 15 steps): 3.2 h on 32 vCPUs (AMD EPYC).", "LDA relaxation, with its SCF unconverged (56 atoms, 48 k-points, spin-polarised): 19 min on 16 vCPUs (AMD EPYC).", "LDA single point, with its SCF unconverged (56 atoms, 120 k-points, spin-polarised): 54 min on 16 vCPUs (AMD EPYC).", "LDA single point with band energies, 2 runs (28 atoms, 240 k-points, bands at 164 k-points, spin-polarised): 2.4 to 2.5 min each on 16 vCPUs (AMD EPYC).", "Together these used 174 vCPU-hours."]}}